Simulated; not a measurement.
{"formula": "BiPO4", "space_group": "P2_1/m", "property": "dielectric response", "method": {"name": "r²SCAN perturbation theory, at 0 K", "program": "dft", "known_error": "In our tests of r²SCAN on salts of Pb or Bi, without spin–orbit coupling, the static permittivity was typically 17% from the measured one and up to 68% (12 crystals), and no electronic permittivity under 10 was compared with a measurement."}, "notes": ["The indices and the reflectance, at normal incidence, hold well below the gap and above the vibrations, and the polarisability is by Clausius and Mossotti's relation. A single permittivity is a mean over directions, and the single index and the reflectance follow from the mean electronic permittivity. The principal indices are listed lowest first, and the birefringence is their spread.", "Tensors have x along a and y in the plane of a and b, and a Born tensor is that of the atom at its site's listed position, with a row for each direction of the field. An element's sites are numbered in the structure's order.", "The listed frequencies are harmonic, at Γ and transverse, with each degenerate set given once. Stability away from Γ wasn't calculated.", "The remaining notes are on the crystal's structure and ground state.", "With spin–orbit coupling a gap in r²SCAN is usually too narrow, so it needn't be nearer the real one than the gap without."], "caution": "The crystal's structure or ground state is in some doubt; see the notes after the results.", "structure": {"cell": {"a": 4.729, "b": 7.105, "c": 4.883, "beta": 96.7}, "sites": [["Bi", "2e", 0.1627, 0.25, 0.1398], ["P", "2e", 0.6933, 0.25, 0.6259], ["O", "2e", 0.3675, 0.25, 0.605], ["O", "2e", 0.7639, 0.25, 0.324], ["O", "4f", 0.1741, 0.5801, 0.2094]], "relaxed_in": "r²SCAN", "starting_structure": "a calculated one from the Materials Project"}, "values": {"static_permittivity": 22.5, "electronic_permittivity": 3.79, "ionic_permittivity": 18.7, "refractive_index": 1.95, "principal_refractive_indices": [1.895, 1.932, 2.013], "birefringence": 0.118, "reflectance_below_the_gap": 0.103, "electronic_polarisability_Å3_per_formula_unit": 9.38, "static_permittivity_tensor": [[11.4, 0, 6.0], [0, 33.2, 0], [6.0, 0, 22.9]], "electronic_permittivity_tensor": [[3.73, 0, 0.21], [0, 3.73, 0], [0.21, 0, 3.92]], "born_charges_e": [{"site": "Bi", "mean": 4.77, "tensor": [[4.26, 0, 0.63], [0, 5.11, 0], [0.38, 0, 4.95]]}, {"site": "P", "mean": 3.88, "tensor": [[4.05, 0, -0.09], [0, 3.4, 0], [0.92, 0, 4.2]]}, {"site": "O1", "mean": -2.14, "tensor": [[-2.77, 0, -0.25], [0, -0.93, 0], [-0.6, 0, -2.7]]}, {"site": "O2", "mean": -2.05, "tensor": [[-2.67, 0, 0.9], [0, -0.91, 0], [0.92, 0, -2.58]]}, {"site": "O3", "mean": -2.23, "tensor": [[-1.43, -0.2, -0.59], [-0.11, -3.34, -0.52], [-0.81, -0.42, -1.93]]}], "infrared_active_frequencies_cm-1": [103, 145, 163, 177, 205, 233, 334, 484, 507, 537, 604, 957, 957, 999, 1065], "permittivity_that_each_adds": [9.22, 6.67, 0.34, 0.18, 0.04, 1.04, 0.0, 0.04, 0.06, 0.08, 0.25, 0.32, 0.04, 0.22, 0.22], "other_optical_frequencies_cm-1": [51, 70, 96, 133, 143, 157, 174, 230, 236, 345, 478, 537, 551, 603, 965, 980, 989, 1050], "highest_polar_longitudinal_frequency_cm-1": 1164}, "measured": ["Measured on BiPO4 (P21/c): highest zone-centre phonon 1076 cm⁻¹ (FTIR of powder)."], "ground_state": {"method": "r²SCAN", "program": "dft", "energy_above_hull_meV_per_atom": 0, "magnetic_order": "none"}, "notes_on_the_results": {"notes": ["Of the 18.7 that the ions add to the mean permittivity, 9.22 comes from the vibration at 103 cm⁻¹ (kinetic energy 50% O, 30% Bi and 20% P) and 6.67 from that at 145 cm⁻¹ (60% O, 27% Bi and 12% P). The polar vibrations' mean frequency, weighted by what each adds and taken over inverse squares, is 123 cm⁻¹.", "The lowest optical vibration's kinetic energy is 70% Bi, 20% O and 10% P, and the highest one's 59% O and 41% P.", "The structure's symmetry forbids piezoelectricity.", "The remaining notes are on the crystal's structure and ground state.", "The crystal's relaxation moved far from the starting structure.", "Without spin–orbit coupling, a wide gap in r²SCAN of an oxide of Bi is typically within about 10% of the measured edge of absorption."]}, "run_times": {"this_property": ["r²SCAN DFPT Γ-point phonons, permittivity and Born charges with their ground state (12 atoms, 60 k-points, further k-points of its own for the field's response): 26 s on 16 vCPUs (AMD EPYC)."]}}